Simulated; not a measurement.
{"reaction": "Se(OEt)2 → Se(OEt) + OEt", "what": "Loss of OEt from diethoxoselenium as a radical, in the gas", "ligands": {"OEt": "ethoxo"}, "about": "Each species is calculated as one uncharged molecule in vacuum, in its lowest form found, whatever its form in a real solid, liquid or vapour. Molecules are chosen to fill series, and some have never been made.", "series": ["Loss of OEt from M(OEt)2 as a radical, in the gas", "Loss of X from SeX2 as a radical, in the gas", "Loss of OEt from Se(OEt)Z as a radical, in the gas"], "method": {"program": "The DFT code, in Gaussian basis sets, with all electrons and scalar relativity (X2C).", "structures": "Shapes, conformers and spins were searched with the learned potential OrbMol-v2. The lowest few of each spin were then relaxed in PBE0-D3(BJ), which also gave the harmonic vibrations. That used x2c-TZVPPall on C and H, and the energies' basis on other atoms.", "energies": "Single points on those structures, each with a search for lower electronic states, in x2c-TZVPPall (quadruple zeta from K on) with added diffuse functions, and with no counterpoise correction. Open shells are unrestricted, and so is a singlet where that lowers it. Each species has the spin that is lowest in ωB97M-V, which is the main method. ωB97M(2) is a double hybrid.", "CCSD(T)": "On restricted Hartree–Fock orbitals, in x2c-TZVPPall, plus MP2's change on going to x2c-QZVPPall with added diffuse functions. Hf to Hg instead have cc-pwCVTZ-PP and cc-pwCVQZ-PP, with core potentials. The valence is correlated, with any shells just under it, and the rest is frozen. It isn't extrapolated to a complete basis.", "thermal_terms": "An ideal gas at 1 bar, of rigid rotors with PBE0-D3(BJ)'s unscaled harmonic vibrations. The entropy of modes under about 100 cm⁻¹ is damped by Grimme's formula. Only one conformer counts, so entropies and free energies of floppy molecules are rough. All the methods share these terms, and the spin–orbit shift.", "charges_and_bond_orders": "Intrinsic charges and spin populations come from the DFT code's own form of intrinsic atomic orbitals, and bond orders are Wiberg–Mayer indices in similar orbitals.", "spin_orbit_coupling": "Only degenerate radicals' first-order lowering is counted, from their PBE0 orbitals, or for a free atom from the DFT code's built-in PBE atom."}, "check_against_measurements": "This reaction counts as unchecked, as the check had too few cases like it. On 36 measured main-group bond enthalpies (nearly all to H, halogens or alkyls, and none of them to Ga or In), ωB97M-V is off by a mean of 10 kJ/mol (3.1%), and passes the marks that were set beforehand.", "check_of_the_search": "Of 139 random reactions that were searched again, with 2.5 times the effort and other random starts, 0 of 263 species and 2 of 32 saddles came out over 4 kJ/mol lower. The largest fall in a barrier was 41 kJ/mol (13%). The reaction enthalpies moved by a mean of 0.1 kJ/mol (0.04%). That leaves out 1 whose repeat hadn't ended.", "products_less_reactants": {"enthalpy_at_298_K_kJ_per_mol": {"ωB97M-V": 233.8, "PBE0-D3(BJ)": 224.8, "r²SCAN-D4": 221.2, "ωB97M(2)": 247.6, "CCSD(T)": 245.7}, "agreement": "The 5 values agree on its sign. They span 26 kJ/mol, or 11% of ωB97M-V's.", "its_parts_kJ_per_mol": {"ωB97M-V electronic energy": 248.6, "spin–orbit shift": 0.0, "PBE0-D3(BJ) zero-point energy": -16.7, "heating to 298 K": 1.9}, "PBE0-D3(BJ)_entropy_at_298_K_J_per_mol_K": 195, "ωB97M-V_Gibbs_energy_at_1_bar_kJ_per_mol": {"298 K": 176, "500 K": 134, "700 K": 93}, "D3(BJ)_dispersion's_part_of_PBE0's_value_kJ_per_mol": 7.7}, "the_broken_bond_in_PBE0-D3(BJ)": {"ligand": "OEt", "distances_Å": {"Se–O": 1.777}, "bond_order": 0.88, "relaxed_force_constant_N_per_m": 355, "ligand's_intrinsic_charge_e": -0.33, "ligand's_Bader_charge_e": -0.48, "electronic_energy_to_part_the_unrelaxed_fragments_kJ_per_mol": 252, "their_relaxation_afterwards_kJ_per_mol": {"the rest": -2, "the ligand": -12}}, "ceilings_on_the_rate": {"method": "A rough ceiling, as no path was searched: the equilibrium constant, times the rate at which the two products would rejoin if every collision of hard spheres 5 Å across did so, and at most kT/h. A barrier to rejoining, a change of spin or the need to line up makes the real rate lower, perhaps by powers of ten. It's the forward rate alone, in the high-pressure limit, so a small molecule at a reactor's pressure can be far slower, and a surface far faster. The rates aren't checked against measurements, and an error of 10 kJ/mol changes one 8-fold at 300 °C. The methods share their entropies, whose error can be tenfold too, and isn't in the spread.", "200 °C": {"log10_of_the_rate_per_s": {"ωB97M-V": -5.6, "PBE0-D3(BJ)": -4.6, "r²SCAN-D4": -4.2, "ωB97M(2)": -7.1, "CCSD(T)": -6.9}, "spread_across_methods_in_powers_of_ten": 2.9, "in_ωB97M-V": {"set_by": "the products' parting", "ΔH_kJ_per_mol": 233, "log10_of_the_prefactor_of_exp(−ΔH/RT)_per_s": 20.1}}, "300 °C": {"log10_of_the_rate_per_s": {"ωB97M-V": -1.1, "PBE0-D3(BJ)": -0.3, "r²SCAN-D4": 0.1, "ωB97M(2)": -2.3, "CCSD(T)": -2.2}, "spread_across_methods_in_powers_of_ten": 2.4, "in_ωB97M-V": {"set_by": "the products' parting", "ΔH_kJ_per_mol": 232, "log10_of_the_prefactor_of_exp(−ΔH/RT)_per_s": 20.1}}, "400 °C": {"log10_of_the_rate_per_s": {"ωB97M-V": 2.1, "PBE0-D3(BJ)": 2.8, "r²SCAN-D4": 3.1, "ωB97M(2)": 1.0, "CCSD(T)": 1.2}, "spread_across_methods_in_powers_of_ten": 2.1, "in_ωB97M-V": {"set_by": "the products' parting", "ΔH_kJ_per_mol": 231, "log10_of_the_prefactor_of_exp(−ΔH/RT)_per_s": 20.0}}}, "species": [{"species": "Se(OEt)2", "name": "diethoxoselenium", "formula": "C4H10O2Se", "spin": "singlet", "starts_relaxed": {"by the learned potential": 32, "by DFT, until clearly higher": 3}, "in_PBE0-D3(BJ)": {"bonds_to_the_centre": [{"ligand": "OEt", "count": 2, "distances_Å": {"Se–O": 1.777}, "bond_order": 0.88, "relaxed_force_constant_N_per_m": 355, "ligand's_intrinsic_charge_e": -0.33}], "angles_degrees": {"O–Se–O": [101]}, "centre's_charge_e": {"intrinsic": 0.66, "Bader": 0.97}, "dipole_moment_D": 0.85, "highest_filled_level_eV": -6.29, "orbital_gap_eV": 5.57, "zero_point_energy_kJ_per_mol": 370.1, "entropy_at_298_K_J_per_mol_K": 408, "strongest_harmonic_infrared_bands_[cm⁻¹,km/mol]": [[683, 93], [907, 76], [1069, 169], [3031, 58], [3138, 84]], "atoms_Å": "Se 0.000 0.000 0.000; C 0.543 3.774 -1.319; C 0.858 2.311 -1.146; O -0.186 1.730 -0.361; H -0.412 3.906 -1.829; H 0.490 4.276 -0.353; H 1.321 4.254 -1.916; H 1.818 2.169 -0.638; H 0.910 1.805 -2.114; C -2.061 -1.432 -3.161; C -1.868 -0.754 -1.828; O -0.465 -0.718 -1.558; H -1.549 -0.881 -3.951; H -3.124 -1.478 -3.405; H -1.667 -2.448 -3.139; H -2.381 -1.298 -1.028; H -2.261 0.267 -1.848"}}, {"species": "Se(OEt)", "name": "ethoxoselenium", "formula": "C2H5OSe", "spin": "doublet", "⟨S²⟩_in_ωB97M-V": 0.753, "starts_relaxed": {"by the learned potential": 24, "by DFT, until clearly higher": 2}, "in_PBE0-D3(BJ)": {"bonds_to_the_centre": [{"ligand": "OEt", "count": 1, "distances_Å": {"Se–O": 1.763}, "bond_order": 1.11, "relaxed_force_constant_N_per_m": 412, "ligand's_intrinsic_charge_e": -0.23}], "centre's_charge_e": {"intrinsic": 0.23, "Bader": 0.41}, "centre's_intrinsic_spin_population": 0.82, "dipole_moment_D": 1.81, "highest_filled_level_eV": -6.39, "orbital_gap_eV": 2.89, "zero_point_energy_kJ_per_mol": 184.2, "entropy_at_298_K_J_per_mol_K": 324, "strongest_harmonic_infrared_bands_[cm⁻¹,km/mol]": [[665, 30], [909, 22], [1066, 87], [3051, 44], [3131, 20]], "atoms_Å": "Se 0.000 0.000 0.000; C 2.038 -2.162 -1.604; C 2.003 -0.660 -1.732; O 0.669 -0.155 -1.623; H 3.058 -2.527 -1.739; H 1.399 -2.630 -2.355; H 1.695 -2.467 -0.613; H 2.635 -0.184 -0.978; H 2.338 -0.341 -2.721"}}, {"species": "OEt", "name": "ethoxyl radical", "formula": "C2H5O", "smiles": "CC[O]", "spin": "doublet", "⟨S²⟩_in_ωB97M-V": 0.754}], "run_times": ["search over shapes, conformers and spins, with the learned potential OrbMol-v2, 3 runs (8 to 17 atoms): 19 to 64 s each on 4 vCPUs (AMD EPYC).", "PBE0-D3(BJ) relaxations and vibrations, in the DFT code (17 atoms): 184 s on 8 vCPUs (AMD EPYC).", "single points in four functionals, with PBE0's charges and bond orders, in the DFT code (17 atoms): 87 s on 8 vCPUs (AMD EPYC).", "PBE0-D3(BJ) relaxations and vibrations, in the DFT code, 2 runs (8 to 9 atoms): 45 to 165 s each on 4 vCPUs (AMD EPYC).", "single points in four functionals, with PBE0's charges and bond orders, in the DFT code, 2 runs (8 to 9 atoms): 31 to 92 s each on 4 vCPUs (AMD EPYC).", "CCSD(T) in a triple-zeta basis, and MP2 in a quadruple-zeta one, in the DFT code (17 atoms): 242 s on 16 vCPUs (AMD EPYC).", "CCSD(T) in a triple-zeta basis, and MP2 in a quadruple-zeta one, in the DFT code, 2 runs (8 to 9 atoms): 27 to 229 s each on 8 vCPUs (AMD EPYC).", "PBE0-D3(BJ) single points of the two unrelaxed fragments, in the DFT code (9 atoms): 16 s on 4 vCPUs (AMD EPYC)."]}